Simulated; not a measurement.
{"formula": "Ba3YScS6", "space_group": "R-3c", "property": "surface energy and band edges", "of": {"face": "(1 1 -2 0)", "termination": "2 Ba, with 2 S at 0.25 Å beneath it as cut"}, "method": {"name": "r²SCAN+rVV10 on a slab, with HSE06 for the band edges that are marked so", "program": "dft", "known_error": "In our tests on ten faces, ionisation energies were on average 0.4 eV off in HSE06 and 0.8 in r²SCAN, and up to 1.1 and 1.7 too low (MgO), and seven faces' affinities 0.3 and 0.4 eV off on average, and up to 0.9 and 1.2; the surface energy is untested."}, "notes": ["The cut breaks 16.7 Ba–S (3.15 to 3.32 Å) bonds per nm², for the two new faces together.", "The slab is bare and stoichiometric. A learned potential (PET-OMat) chose its cut and starting positions, from which r²SCAN+rVV10 relaxed it, with its middle held. A reconstruction may have been missed.", "The remaining notes are on the crystal's structure and ground state.", "The gap in r²SCAN+rVV10 is typically 20 to 30% too narrow, by our tests."], "values": {"surface_energy_J_per_m2": 0.67, "ionisation_energy_eV": 4.29, "electron_affinity_eV": 1.91, "ionisation_energy_hse06_eV": 4.61, "electron_affinity_hse06_eV": 1.58, "gap_at_face_eV": 2.38, "tensile_surface_stress_averaged_over_directions_N_per_m": 0.4, "outer_atoms_move_out_from_slab_middle_A": {"Ba": -0.29}}, "structure": {"cell": {"a": 12.074, "c": 13.773}, "sites": [["Ba", "18e", 0.377, 0, 0.25], ["Y", "6a", 0, 0, 0.25], ["Sc", "6b", 0, 0, 0], ["S", "36f", 0.0244, 0.1798, 0.3847]], "relaxed_in": "r²SCAN+rVV10", "starting_structure": "a guess, made by putting other elements into another crystal's structure, and relaxing or resizing it with learned potentials", "slab": {"atoms": 66, "thickness_A": 18.1, "surface_cell": {"a": 8.35, "b": 11.53, "gamma": 93.8}}}, "ground_state": {"method": "r²SCAN+rVV10", "program": "dft", "energy_above_hull_meV_per_atom": 0, "magnetic_order": "none"}, "run_times": {"this_property": ["The learned potential PET-OMat, first guess at the structure, which DFT may not use (22 atoms): 9 s on 4 vCPUs (AMD EPYC).", "The learned potential PET-OMat, screening and relaxations of candidate slabs, 6 runs: from 53 s (at most 128 atoms, 1 face) to 3.6 min (at most 128 atoms, 12 faces) on 16 vCPUs, summing to 15 min.", "r²SCAN+rVV10 relaxation in a fixed cell, 6 runs (4 k-points, cell with vacuum): from 21 s (44 atoms, 4 steps) to 1.7 min (110 atoms, 6 steps) on 16 vCPUs (AMD EPYC), summing to 4.6 min.", "r²SCAN+rVV10 single point, 22 runs: from 11 s (44 atoms, 2 k-points, cell with vacuum) to 6.5 min (110 atoms, 25 k-points, cell with vacuum) on 16 vCPUs (AMD EPYC), summing to 31 min.", "r²SCAN+rVV10 single point, 5 runs (22 atoms): from 19 s (3×3×3 k-mesh) to 32 s (32 k-points) on 4 vCPUs, summing to 2.0 min.", "r²SCAN+rVV10 single point with band energies, 3 runs (cell with vacuum): from 65 s (66 atoms, 6 k-points, bands at 17 k-points) to 2.7 min (110 atoms, 4 k-points, bands at 14 k-points) on 16 vCPUs (AMD EPYC), summing to 5.2 min.", "r²SCAN+rVV10 single point with band energies (22 atoms, 3×3×3 k-mesh, bands at 1 k-point): 19 s on 4 vCPUs (AMD EPYC).", "HSE06 single point with band energies (22 atoms, 3×3×3 k-mesh, bands at 3 k-points): 40 s on 16 vCPUs (AMD EPYC).", "HSE06 single point, 3 runs (cell with vacuum): from 50 s (44 atoms, 2 k-points) to 2.2 min (66 atoms, 2 k-points) on 16 vCPUs (AMD EPYC), summing to 4.3 min.", "Together these used 16 vCPU-hours.", "These runs were for 8 cuts of its faces together."]}}